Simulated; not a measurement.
{"fragment": "SiCl2SiCl3", "formula": "Si2Cl5", "covered_by": "P*, 16 in the cell, or 10.2 a nm²", "face": "IrSi(011)", "about": "Part of a network of reactions for the thermal atomic layer deposition of IrSi on itself. The slab was cut from the crystal at rev-vdW-DF2's lattice (a = 5.556, b = 3.295, c = 6.265 Å), and is 7.4 Å thick, with its lowest 50% of atoms held and Si outermost. In rev-vdW-DF2 it had the lowest surface energy, by only 1 to 3%, of 38 endings of 9 low-index faces that aren't polar, each in its smallest cell, at chemical potentials midway between those of the film's equilibria with its two neighbouring solids. In rev-vdW-DF2's tests of this slab with Cl, CO and an adatom, a finer k-mesh than the energies' moved an energy of adsorption by up to 0.03 eV (1.6%), and more held layers by 0.07 eV (4.1%), where the percentages are of those energies' mean size.", "method": "Plane-wave PAW DFT in our DFT code. rev-vdW-DF2 made the structures and vibrations, from starts that learned potentials proposed, and r²SCAN+rVV10, optB88-vdW and RPBE are single points on those structures. optB88-vdW is close kin to rev-vdW-DF2, so their agreement shows little. RPBE has no dispersion, so it binds large fragments too weakly, to the slab and to each other. A star marks what is adsorbed. Energies are electronic, with no zero-point energy unless they say so. PET-MAD ran with D3 dispersion. The slab is Ir48Si48, with its lowest 48 atoms held, in a cell of 1.57 nm² by 27.5 Å, with a dipole correction. Its k-mesh is 2×2 shifted for structures and 2×2 shifted for energies, which are extrapolated from a Gaussian smearing of 0.2 eV. Each energy had a search for lower electronic states. rev-vdW-DF2's also tested for a magnet, and the other methods have spin only where it found one. In a bond or a structure the slab's atoms are marked (s) and the layer's (l), and z is from the slab's highest atom under the layer alone. Atoms count as bonded within 1.22 times the sum of their covalent radii plus 0.1 Å, and hollows of different stacking aren't told apart. Wavenumbers are with the slab held still, so by the reduced mass the stretch of a bond to one of its atoms is too low, by up to about half where that atom is much the lighter. The layer is held still too, so the stretch of a heavy atom's bond to one of its light atoms can be several times too low. The layer serves as the surface. Its atoms stay near their places in the lowest arrangement found in which all touch the slab, and none of the slab's moves by over about 1.8 Å. Each energy is taken against that layer alone. Whatever the equation names is added to the whole layer. Whether such a layer would form, or last at a process's temperature, isn't tested here.", "the_layer_alone_in_rev-vdW-DF2": {"copies_by_their_bonds": {"P to 2 Ir": 8, "P to 1 Si": 8}, "contacts_of_bonding_length_between_copies": {"P–P": 16}}, "known_errors": ["Against 9 binding energies of H, O and small molecules on Ru, Rh and Ir, derived from measurements, the mean absolute error was 0.33 eV (29% of the mean size) in rev-vdW-DF2, 0.49 (43%) in r²SCAN+rVV10, 0.33 (29%) in optB88-vdW and 0.29 (25%) in RPBE. In rev-vdW-DF2, all of them were too strong. RPBE's error is mostly that of NH₃ and two alkanes, which it binds too weakly or not at all. In rev-vdW-DF2, 7 differences between them of over 0.2 eV (0.61 on average) were 25% off, and 100% had the right sign. So rev-vdW-DF2 missed our pass mark (0.2 eV and 25%, with differences under 50% off and 85% right in sign). Trends between faces are barely tested. No measured case had a halogen, a precursor or a large ligand, or was on Mo or a compound.", "That check is of clean faces. Among spectators only two values were checked, water's binding among O on Ru and CO's barrier to burning among O on Rh (with 0.44 of a layer, against the measured 0.5), and the mean absolute error was 0.18 eV (20% of the mean size) in rev-vdW-DF2, 0.33 (37%) in r²SCAN+rVV10, 0.18 (21%) in optB88-vdW and 0.27 (30%) in RPBE. These are too few for a pass.", "A lower arrangement may exist. A fragment that is no step's reactant has seldom had such a start.", "Of 161 random states and tops on covered faces, a search twice as long from another seed found one lower by over 0.1 eV for 29 (18%), by 1.12 eV at most, and only a higher one for 25. It found one for 1 of the 2 that had none.", "In 14 random cases with no spin in the narrower cells, VASP's r²SCAN+rVV10 gave the saddles' heights over their two ends within 0.008 eV of this program's on average (1.0% of their mean size), and 0.04 eV at worst."], "search": "The learned potential PET-MAD relaxed 112 starts, and then 96 changes to the lowest. Another learned potential relaxed the lowest again, with more starts. DFT relaxed 6 of the proposed structures.", "reaction": "5 HCl(g) + 2 SiH4(g) → SiCl2SiCl3* + 6.5 H2(g)", "its_energy_eV": {"covered": {"rev-vdW-DF2": -4.73, "r²SCAN+rVV10": -4.89, "optB88-vdW": -5.01, "RPBE": -3.1, "range": "1.91 eV, 43% of their mean size (0.28 eV without RPBE)", "signs": "agree"}, "clean": {"rev-vdW-DF2": -5.79, "r²SCAN+rVV10": -6.16, "optB88-vdW": -5.85, "RPBE": -3.72}}, "rise_from_the_clean_face_eV": {"rev-vdW-DF2": 1.06, "r²SCAN+rVV10": 1.27, "optB88-vdW": 0.84, "RPBE": 0.61, "range": "0.66 eV, 70% of their mean size (0.43 eV without RPBE)", "signs": "agree"}, "in_rev-vdW-DF2": {"bonded": "Si to 1 P", "bonded_on_the_clean_face": "Cl to 1 Si (×2); Si to 2 Ir", "bonds_to_the_slab_Å": {"Si2–P(l)": [2.27]}, "own_bonds_Å": {"Cl1–Si2": 2.07, "Si2–Cl3": 2.08, "Si2–Si4": 2.34, "Si4–Cl5": 2.06, "Si4–Cl6": 2.05, "Si4–Cl7": 2.06}, "bader_charge_e": 0.3, "bader_charges_e": {"Cl1": -0.73, "Si2": 1.9, "Cl3": -0.72, "Si4": 2.03, "Cl5": -0.73, "Cl6": -0.72, "Cl7": -0.73}, "work_function_eV": {"the_layer_alone": 4.91, "with_it": 5.17}, "wavenumbers_cm-1": "13 18 25 39 40 69 87 97 106 122 139 171 188 194 272 358 478 540 547 556 577", "structure_Å": "Cl1 0.00 0.00 4.01; Si2 -1.79 1.02 3.77; Cl3 -3.45 -0.22 3.88; Si4 -2.00 2.48 5.59; Cl5 -3.77 3.50 5.32; Cl6 -2.03 1.56 7.43; Cl7 -0.44 3.82 5.53; P(l) -1.82 2.52 2.07"}, "doubts": ["Some of these results are doubtful; see the notes after them."], "notes_on_the_results": {"doubts": ["SiCl2SiCl3* moves an atom of the slab or the layer by 1.19 Å, so it doesn't simply lie on the face as that was cut.", "In rev-vdW-DF2 1 of 6 starts of SiCl2SiCl3* didn't stay as they were. The lowest of those moved an atom of the surface by 1.7 Å, 0.10 eV above the given state.", "In rev-vdW-DF2 2 of 5 starts of SiCl2SiCl3* on the clean face didn't stay as they were. The lowest of those became SiCl3SiCl* + Cl*, 0.58 eV below the given state, which may be short-lived."]}, "run_times": ["a search for a fragment's layers with the learned potential PET-MAD (124 atoms): 3,946 s on 16 vCPUs (AMD EPYC).", "anneals by molecular dynamics, and relaxations with a learned potential, and not DFT (112 atoms): 99 s on one shared H100.", "relaxations with a learned potential, and not DFT, 2 runs (112 to 119 atoms): 1 to 22 s each on one shared H100.", "rev-vdW-DF2 relaxation of a slab in our DFT code, 11 runs (112 to 119 atoms): 118 to 828 s each on 16 vCPUs (AMD EPYC, Intel Xeon).", "rev-vdW-DF2 single point on a slab in our DFT code, with a search for lower electronic states, 4 runs (112 to 119 atoms): 51 to 1,640 s each on 16 vCPUs (AMD EPYC, Intel Xeon).", "a search for a fragment's poses with the learned potential PET-MAD (119 atoms): 901 s on 16 vCPUs (Intel Xeon).", "r²SCAN+rVV10 single point on a slab in our DFT code, with a search for lower electronic states, 2 runs (112 to 119 atoms): 167 to 253 s each on 16 vCPUs (AMD EPYC).", "optB88-vdW single point on a slab in our DFT code, with a search for lower electronic states, 2 runs (112 to 119 atoms): 83 to 97 s each on 16 vCPUs (Intel Xeon).", "RPBE single point on a slab in our DFT code, with a search for lower electronic states, 2 runs (112 to 119 atoms): 35 to 42 s each on 16 vCPUs (AMD EPYC).", "rev-vdW-DF2 force constants of an adsorbate by finite differences in our DFT code, 2 runs (119 atoms): 658 to 917 s each on 16 vCPUs (AMD EPYC, Intel Xeon)."]}